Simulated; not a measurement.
{"formula": "MnSn4Te5", "space_group": "I4", "property": "surface energy and band edges", "of": {"face": "(1 1 0)", "terminations": ["Sn, with Te at 0.14 Å beneath it as cut", "Sn, with Te at 0.13 Å beneath it as cut"]}, "method": {"name": "r²SCAN+rVV10 on a slab, with HSE06 for the band edges that are marked so", "program": "dft", "known_error": "Magnets with a gap are untested, and on ten faces of other crystals ionisation energies were on average 0.8 eV too low in r²SCAN and 0.4 eV off in HSE06, and up to 1.7 and 1.1 too low."}, "notes": ["The slab was started in the crystal's magnetic order, and no other was tried at the face.", "The moments are sizes, for each element's outermost atoms, however deep those lie. Each is within a sphere whose radius is about 0.4 of its atom's shortest bond, so a change in that bond at the face changes the value by that alone.", "The cut breaks 13.7 Sn–Te (3.12 to 3.27 Å) bonds per nm², for the two new faces together.", "The slab's two sides differ, so its energy and stress are their means, and any pair of numbers is in the order of the terminations.", "The slab's atoms weren't shaken in DFT, so any distortion that orders the orbitals at the face may have been missed. In our tests with a U on six faces whose ions have a choice of orbitals, shaking lowered two surface energies, by 12 and 23%.", "The slab is bare and stoichiometric. A learned potential (PET-OMat) chose its cut and starting positions, from which r²SCAN+rVV10 relaxed it, with its middle held. A reconstruction may have been missed.", "The values leave out spin–orbit coupling.", "The remaining notes are on the crystal's structure and ground state.", "r²SCAN+rVV10 can choose the wrong magnetic order, or give one to a crystal that really has none."], "caution": "The crystal's structure or ground state is in some doubt; see the notes after the results.", "values": {"mean_surface_energy_J_per_m2": 0.39, "ionisation_energy_eV": [4.22, 4.22], "electron_affinity_eV": [3.99, 3.98], "ionisation_energy_hse06_eV": [4.25, 4.25], "electron_affinity_hse06_eV": [3.84, 3.84], "mean_tensile_surface_stress_averaged_over_directions_N_per_m": -0.2, "outer_atoms_move_out_from_slab_middle_A": [{"Sn": -0.21}, {"Sn": -0.21}], "moment_within_spheres_of_topmost_atoms_μB": [{"Mn": 4.41}, {"Mn": 4.41}], "their_moment_within_spheres_in_the_crystal_μB": [{"Mn": 4.47}, {"Mn": 4.47}]}, "structure": {"cell": {"a": 9.836, "c": 6.28}, "sites": [["Mn", "2a", 0, 0, 0], ["Sn", "8c", 0.0987, 0.299, 0.5208], ["Te", "2a", 0, 0, 0.5327], ["Te", "8c", 0.0948, 0.2834, 0.0279]], "relaxed_in": "r²SCAN+rVV10", "starting_structure": "a calculated one from the Alexandria database", "slab": {"atoms": 60, "thickness_A": 20.9, "surface_cell": {"a": 7.63, "b": 11.71, "gamma": 77.9}}}, "ground_state": {"method": "r²SCAN+rVV10", "program": "dft", "energy_above_hull_meV_per_atom": 30, "magnetic_order": "antiferromagnetic"}, "notes_on_the_results": {"notes": ["Another cut of this face gives 0.38 J/m², as the mean of its two sides.", "The remaining notes are on the crystal's structure and ground state.", "The ground state's band edges weren't searched for again with spin–orbit coupling, so its gap with that may be too wide.", "Calculated moments can open a gap as narrow as this crystal's in one that is really a metal, as r²SCAN's do in TaSe₂, though a real gap may also be wider."]}, "run_times": {"this_property": ["The learned potential PET-OMat, first guess at the structure, which DFT may not use (20 atoms): 7 s on 4 vCPUs (AMD EPYC).", "The learned potential PET-OMat, screening and relaxations of candidate slabs, 5 runs: from 38 s (at most 96 atoms, 1 face) to 4.5 min (at most 96 atoms, 12 faces) on 16 vCPUs, summing to 10 min.", "r²SCAN+rVV10 single point, 32 runs (spin-polarised): from 36 s (20 atoms, 4×4×4 k-mesh) to 14 min (100 atoms, 9 k-points, cell with vacuum) on 16 vCPUs (Intel Xeon), summing to 2.4 h.", "r²SCAN+rVV10 single point, 2 runs (120 atoms, spin-polarised, cell with vacuum): 18 min (6 k-points) and 88 min (20 k-points) on 32 vCPUs (Intel Xeon).", "r²SCAN+rVV10 relaxation in a fixed cell, 12 runs (spin-polarised, cell with vacuum): from 87 s (40 atoms, 6 k-points, 5 steps) to 10 min (100 atoms, 4 k-points, 5 steps) on 16 vCPUs (Intel Xeon), summing to 51 min.", "r²SCAN+rVV10 single point with band energies, 8 runs (spin-polarised): from 14 s (20 atoms, 18 k-points, bands at 1 k-point) to 33 min (120 atoms, 6 k-points, bands at 14 k-points, cell with vacuum) on 16 vCPUs (Intel Xeon), summing to 2.0 h.", "HSE06 single point with band energies (20 atoms, 18 k-points, bands at 12 k-points, spin-polarised): 2.1 min on 32 vCPUs (Intel Xeon).", "PBEsol+U single point (20 atoms, 6 k-points, spin-polarised): 20 s on 4 vCPUs (AMD EPYC).", "HSE06 single point (20 atoms, 18 k-points, spin-polarised): 8.7 min on 32 vCPUs (AMD EPYC).", "HSE06 single point with band energies, 2 runs (20 atoms, 18 k-points, spin-polarised): 5.0 min (bands at 14 k-points) and 5.0 min (bands at 15 k-points) on 32 vCPUs (AMD EPYC).", "HSE06 single point, 5 runs (spin-polarised, cell with vacuum): from 14 min to 25 min (both of those: 60 atoms, 4 k-points) on 16 vCPUs (Intel Xeon), summing to 95 min.", "Together these used 180 vCPU-hours.", "These runs were for 9 cuts of its faces together."]}}